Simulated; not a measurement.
{"formula": "Y3BiS6", "space_group": "R-3", "property": "band gap", "method": {"name": "HSE06, without phonons or spin–orbit coupling, but for the values that name the coupling", "program": "dft", "known_error": "In our tests on 56 compounds of Tl, Pb or Bi, HSE06 without spin–orbit coupling missed the measured gap by 0.5 eV on average, and was usually too wide."}, "notes": ["The change that spin–orbit coupling makes to the gap is from HSE06 made self-consistent with it.", "In our tests on 16 gaps under 4 eV, HSE06 with the coupling was 0.2 eV narrower than measured on average, and it can be 1 eV narrower in an ionic crystal.", "Coordinates of k are in the reciprocal axes of the conventional cell."], "structure": {"cell": {"a": 11.461, "c": 13.767}, "sites": [["Y", "18f", 0.0485, 0.2691, 0.2053], ["Bi", "3a", 0, 0, 0], ["Bi", "3b", 0, 0, 0.5], ["S", "18f", 0.0175, 0.2175, 0.3984], ["S", "18f", 0.0308, 0.1927, 0.8688]], "relaxed_in": "r²SCAN+rVV10", "starting_structure": "a calculated one from the Alexandria database"}, "values": {"band_gap_eV": 2.86, "gap_type": "indirect", "valence_top_at": "zone-boundary point k = (0.5, 0.5, 0)", "conduction_bottom_at": "Γ", "least_direct_gap_eV": 3.04, "least_direct_gap_at": "zone-boundary point k = (0.5, 0.5, 0)", "band_gap_with_spin_orbit_eV": 2.14, "least_direct_gap_with_spin_orbit_eV": 2.36}, "ground_state": {"method": "r²SCAN+rVV10", "program": "dft", "energy_above_hull_meV_per_atom": 66, "band_gap_eV": 2.38, "band_gap_with_spin_orbit_eV": 1.75, "magnetic_order": "none"}, "notes_on_the_results": {"notes": ["The remaining notes are on the crystal's structure and ground state.", "Another structure of this formula, one from Alexandria in space group P2_1/m, lies 45 meV per atom below the crystal."]}, "run_times": {"this_property": ["HSE06 single point with band energies (20 atoms, 3×3×3 k-mesh, bands at 3 k-points): 37 s on 16 vCPUs (AMD EPYC).", "HSE06 single point (20 atoms, 2×2×2 k-mesh): 10 s on 16 vCPUs (AMD EPYC).", "HSE06+SOC single point (20 atoms, 2×2×2 k-mesh): 53 s on 16 vCPUs (AMD EPYC).", "Together these used 27 vCPU-minutes."]}}